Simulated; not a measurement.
{"formula": "C17H17ClN2O3", "space_group": "P-1", "property": "effective masses", "method": {"name": "r²SCAN+rVV10 without spin–orbit coupling or phonons, as the bare bands' conductivity masses, averaged over each edge's carriers at 300 K", "program": "The DFT code and BoltzTraP2 26.3.1"}, "notes": ["A carrier's mass is the harmonic mean over directions.", "The distance to the next band is the least at one k-point, among the states within 0.1 eV of the edge.", "A density-of-states mass gives the effective density of states at 300 K, and can lie under the conductivity mass where a band isn't parabolic.", "Values are capped at 50 mₑ. A heavier mass is only rough, and the interpolation's noise can make it far too light.", "Coordinates of k are in the reciprocal axes of the conventional cell.", "The remaining notes are on the crystal's structure and ground state.", "In a crystal of molecules, the gap in r²SCAN+rVV10 was typically 35 to 45% narrower than by G₀W₀ in our tests."], "caution": "The crystal's structure or ground state is in some doubt; see the notes after the results.", "values": {"electron_mass_mₑ": 15, "electron_masses_by_direction_mₑ": {"at 5° from [1−11]": 8.4, "at 19° from [10−1]": 17, "at 16° from [111]": "over 50"}, "electron_density_of_states_mass_mₑ": 12, "effective_density_of_conduction_states_at_300_K_per_cm3": 1.1e+21, "conduction_bottom_at": "near k = (−0.45, 0.13, 0.35)", "distance_to_the_next_conduction_band_eV": 0.0, "hole_mass_mₑ": 6.6, "hole_masses_by_direction_mₑ": {"at 8° from [10−1]": 3.8, "at 6° from [1−11]": 7.1, "at 23° from [111]": 19}, "hole_density_of_states_mass_mₑ": 5.5, "effective_density_of_valence_states_at_300_K_per_cm3": 3.3e+20, "valence_top_at": "zone-boundary point k = (0.5, −0.5, 0.5)", "distance_to_the_next_valence_band_eV": 0.01}, "structure": {"cell": {"a": 8.297, "b": 9.509, "c": 11.107, "alpha": 112.41, "beta": 97.36, "gamma": 106.4}, "sites": [["C", "2i", 0.0124, 0.4633, 0.2704], ["C", "2i", 0.1009, 0.9589, 0.3169], ["C", "2i", 0.0781, 0.1029, 0.6707], ["C", "2i", 0.1038, 0.5289, 0.8399], ["C", "2i", 0.1259, 0.2681, 0.6715], ["C", "2i", 0.1493, 0.6498, 0.9719], ["C", "2i", 0.1649, 0.3999, 0.8151], ["C", "2i", 0.1788, 0.8751, 0.6742], ["C", "2i", 0.1951, 0.0293, 0.665], ["C", "2i", 0.2527, 0.6448, 0.0776], ["C", "2i", 0.3127, 0.2299, 0.1803], ["C", "2i", 0.3006, 0.1063, 0.235], ["C", "2i", 0.2668, 0.3942, 0.922], ["C", "2i", 0.2786, 0.2976, 0.611], ["C", "2i", 0.311, 0.5158, 0.0527], ["C", "2i", 0.307, 0.4174, 0.5648], ["C", "2i", 0.3934, 0.2189, 0.6141], ["H", "2i", 0.0132, 0.2681, 0.6091], ["H", "2i", 0.0404, 0.3517, 0.2312], ["H", "2i", 0.0449, 0.533, 0.6456], ["H", "2i", 0.045, 0.8035, 0.661], ["H", "2i", 0.1001, 0.7486, 0.9914], ["H", "2i", 0.1368, 0.5654, 0.3114], ["H", "2i", 0.2083, 0.1826, 0.0887], ["H", "2i", 0.2378, 0.8042, 0.604], ["H", "2i", 0.3079, 0.3419, 0.2556], ["H", "2i", 0.2855, 0.7403, 0.179], ["H", "2i", 0.3148, 0.9961, 0.1647], ["H", "2i", 0.3139, 0.2943, 0.9033], ["H", "2i", 0.3976, 0.155, 0.3307], ["H", "2i", 0.4372, 0.2593, 0.155], ["H", "2i", 0.3915, 0.5101, 0.1343], ["H", "2i", 0.3867, 0.8263, 0.4136], ["H", "2i", 0.4094, 0.666, 0.4484], ["O", "2i", 0.1271, 0.0579, 0.2573], ["O", "2i", 0.2137, 0.9141, 0.3545], ["O", "2i", 0.3586, 0.0965, 0.6526], ["N", "2i", 0.3212, 0.5173, 0.5265], ["N", "2i", 0.4555, 0.755, 0.4183], ["Cl", "2i", 0.3004, 0.9232, 0.8412]], "relaxed_in": "r²SCAN+rVV10", "starting_structure": "a measured one from the Crystallography Open Database"}, "ground_state": {"method": "r²SCAN+rVV10", "program": "dft", "energy_above_hull_meV_per_atom": 246, "magnetic_order": "none"}, "notes_on_the_results": {"notes": ["The conduction band comes within 0.02 eV of its bottom at the zone-boundary point k = (0.5, −0.5, 0.5) too.", "Electrons, whose edge lies at a point near k = (−0.45, 0.13, 0.35): 8.45 mₑ at 5° from [1−11], 16.9 at 19° from [10−1] and 58 at 16° from [111], with a harmonic mean of 15.4. Their band comes within 0.02 eV of that edge at the zone-boundary point k = (0.5, −0.5, 0.5), where the gap counts as direct. Their density-of-states mass, with all bands and valleys, is 12.2 mₑ. At the edge's own wavevector, the next band lies 0.14 eV higher. Among the states within 0.1 eV of the edge, that vertical distance falls to zero.", "The remaining notes are on the crystal's structure and ground state.", "The crystal's relaxation moved far from the starting structure.", "Its volume ends 8% smaller than in the measured structure from which it began. The calculation leaves out thermal and zero-point expansion."], "on_the_method": {"known_error": "We have no test on crystals of molecules or on bands as narrow as its electrons' and holes', whose masses depend strongly on the functional, and whose real carriers often hop as small polarons."}}, "run_times": {"this_property": ["r²SCAN+rVV10 single point with band energies, 6 runs (80 atoms, 12 k-points): from 14 s (bands at 1 k-point) to 2.1 min (bands at 320 k-points) on 16 vCPUs, summing to 5.1 min.", "BoltzTraP2, band interpolation and Boltzmann transport (80 atoms, 5 bands, 338 irreducible k-points): 4 s on 4 vCPUs (AMD EPYC).", "Together these used 82 vCPU-minutes."]}}